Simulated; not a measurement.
{"formula": "Ba2Ag5In4", "space_group": "Fmmm", "property": "electric field gradients and quadrupole couplings", "method": {"name": "r²SCAN", "program": "dft", "known_error": "In our tests on 74 crystals, 83 quadrupole couplings of various elements lay typically 10% from the measured ones, and within 25% four times in five, though small ones can be far off."}, "notes": ["The gradients are for atoms at rest. Vzz is the tensor's principal value of largest size. A coupling is the size of eQVzz/h, for the isotope's tabulated quadrupole moment Q (Stone, IAEA, INDC(NDS)-0833, 2021). A site's number counts its element's sites in the structure's order.", "Spin–orbit coupling is left out, which can move the gradients at and beside In. In our tests it moved some heavy elements' by next to nothing, and Bi's in Bi₂Se₃ by over half."], "caution": "Some of these results are doubtful; see the notes after them.", "structure": {"cell": {"a": 6.076, "b": 10.816, "c": 17.676}, "sites": [["Ba", "8i", 0, 0, 0.3523], ["Ag", "4a", 0, 0, 0], ["Ag", "8e", 0.25, 0.25, 0], ["Ag", "8f", 0.25, 0.25, 0.25], ["In", "16m", 0, 0.1613, 0.1258]], "relaxed_in": "r²SCAN", "starting_structure": "a calculated one from the Alexandria database"}, "values": {"sites": {"Ba": {"Vzz_1e21_V_per_m2": 4.42, "asymmetry": 0.89, "isotope": "137Ba", "quadrupole_coupling_size_MHz": 25.2, "highest_NQR_line_MHz": 14.2}, "Ag1": {"Vzz_1e21_V_per_m2": 8.84, "asymmetry": 0.38}, "Ag2": {"Vzz_1e21_V_per_m2": 7.13, "asymmetry": 0.23}, "Ag3": {"Vzz_1e21_V_per_m2": 7.8, "asymmetry": 0.09}, "In": {"Vzz_1e21_V_per_m2": -12.0, "asymmetry": 0.19, "Vzz_axis": "at 31° to its shortest bond (to Ag)", "isotope": "115In", "quadrupole_coupling_size_MHz": 224, "highest_NQR_line_MHz": 37.3}}}, "ground_state": {"method": "r²SCAN", "program": "dft", "energy_above_hull_meV_per_atom": 68, "magnetic_order": "none"}, "notes_on_the_results": {"notes": ["By Löwdin's projections, In's p orbital along the axis of Vzz holds 0.97 electrons, and the two across it 0.73 each on average. These counts move charge from anions to cations, so they compare only between sites with like neighbours, and to about 0.03 electron. In our tests such counts followed large changes of a gradient, but not always those of about 10%.", "At Ba, Ag1, Ag2 and Ag3, a coarser mesh of k-points may change the gradient by up to a quarter, or by 0.04 × 10²¹ V/m² where it is small.", "Where the asymmetry is near 1, Vzz's sign and axis say little."]}, "run_times": {"this_property": ["r²SCAN single point with electric field gradients (11 atoms, 648 k-points): 19 s on 16 vCPUs (Intel Xeon).", "r²SCAN single point with electric field gradients (11 atoms, 324 k-points): 21 s on 4 vCPUs (AMD EPYC).", "r²SCAN single point (11 atoms, 324 k-points): 32 s on 4 vCPUs (AMD EPYC).", "Together these used 8.6 vCPU-minutes."]}}